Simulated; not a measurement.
{"formula": "Tl2PbO4", "space_group": "Fd-3m", "property": "Bader charges", "method": {"name": "r²SCAN, with Bader's analysis of the density", "program": "our DFT code", "known_error": "In our tests on over 100 crystals, our DFT code's and VASP's mean charges of an element differed by 0.01 e in the median, and by about 0.3 e at most, in perchlorates, where our DFT code's match a calculation with all the electrons."}, "notes": ["A Bader charge is not an oxidation state: in a salt it's usually smaller, and in an alloy it also counts how the atoms share the space.", "Our own script averages the atoms' charges, and gives any maximum of the density on a bond between two like atoms of a non-metal or metalloid to those atoms.", "The values leave out spin–orbit coupling.", "The remaining notes are on the crystal's structure and ground state.", "The gap in r²SCAN is typically 20 to 30% too narrow, by our tests."], "structure": {"origin_choice": 2, "cell": {"a": 9.766}, "sites": [["Tl", "16c", 0, 0, 0], ["Pb", "8b", 0.375, 0.375, 0.375], ["O", "32e", 0.2346, 0.2346, 0.2346]], "relaxed_in": "r²SCAN", "starting_structure": "a calculated one, made by putting other elements into a structure from the Materials Project or the Crystallography Open Database and relaxing it with the learned potential PET-OMat"}, "values": {"mean_charges_e": {"Tl": 1.56, "Pb": 1.38, "O": -1.12}, "mean_basin_volumes_Å3": {"Tl": 16.4, "Pb": 25.6, "O": 14.5}}, "ground_state": {"method": "r²SCAN", "program": "our DFT code", "energy_above_hull_meV_per_atom": 29, "magnetic_order": "none"}, "run_times": {"this_property": ["Our DFT code, r²SCAN single point with Bader charges (14 atoms, 6×6×6 k-mesh): 19 s on 4 vCPUs (Intel Xeon)."]}}